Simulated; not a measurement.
{"series": "Crystals of Gd with 3 ligands bound by 2 N", "what_changes": "the ligands, or the crystal's form", "about": "These values are gathered from the members' own records, and the series may have further members that aren't given here. A pair of members is compared in the methods that have both. The methods disagree on it if two put it in opposite orders, each by more than any stated margin, and it's otherwise too close to tell if one is within that margin. Signs are counted likewise. A percentage is null where the mean size is within the margin. Agreement between methods doesn't show that they're right.", "quantities": [{"quantity": "the static energy of sublimation, in kJ/mol", "methods_and_checks": ["Plane-wave PAW DFT in VASP 6.6.1, at 520 eV, without spin–orbit coupling. rev-vdW-DF2 relaxed the crystal, with its cell and in its starting symmetry unless a mode at Γ proved clearly unstable, and the free molecule. r²SCAN-D4, r²SCAN+rVV10 and, in all but the dearest crystals, PBE0-D4 are single points on those structures. The compound is taken to stay this crystal and to evaporate whole: melting, other crystal forms, the loss of a ligand and decomposition weren't calculated, so a value doesn't show that it can be sublimed. In a check against measurements, rev-vdW-DF2 met our marks for enthalpies and temperatures, but missed our mark for changes between like compounds. They're mostly halides, carbonyls, cyclopentadienyls and β-diketonates, with no amide or alkoxide. Some vibrations, single points and gases' shapes were redone after its first scores. On 69 measured crystals the enthalpy's mean error was 13% in rev-vdW-DF2, 13% in r²SCAN-D4, 19% in r²SCAN+rVV10 and 11% in PBE0-D4, with biases of +8%, +3%, +17% and +3%. Part of that is the measurements', as two of one compound differ by 13% on average, in the 39 that have several. In rev-vdW-DF2 the change between 92 like pairs was off by 14 kJ/mol (81% of its mean size), with the right sign in 40 of the 53 changes of 10 kJ/mol or more. On 29, the kelvins at which a measured pressure is reached were off by 8%, 12%, 8% and 12%, in that order of methods, and the pressures by a mean 1.0, 1.6, 1.0 and 1.7 powers of ten. For the 16 metal-organics, hypothetical packings included, log10 of the calculated pressure over the measured one averaged +1.2, +1.9, +0.1 and +2.4, and 9 M(acac)3's entropies of sublimation were 12 to 20% too high, which r²SCAN+rVV10's high enthalpies offset. Hypothetical packings were off by 24% in 25 enthalpies and 15% in 6 temperatures, in rev-vdW-DF2. The worst temperature, ZrBr4's, was off by -44%."], "members": [{"member": "Gd(C8H17N2)3 (C8H17N2 is CC[N-]C(C)=NC(C)(C)C) in P2_1/c, COD 4331683", "rev-vdW-DF2": 155.2, "r²SCAN-D4": 136.6, "r²SCAN+rVV10": 161.9, "PBE0-D4": 124.7}, {"member": "Gd(iPr-guan)3 (iPr-guan is CC(C)N=C(N(C)C)[N-]C(C)C) in P-1, COD 4306611", "rev-vdW-DF2": 151.1, "r²SCAN-D4": 132.4, "r²SCAN+rVV10": 159.4, "PBE0-D4": 120.2}, {"member": "Gd(C12H19N2)3 (C12H19N2 is CC(C)N=C(C#CC1CC1)[N-]C(C)C) in P-1, hypothetical, packed as its analogue in COD 7054823", "rev-vdW-DF2": 203.5, "r²SCAN-D4": 175.8, "r²SCAN+rVV10": 207.2, "PBE0-D4": 165.8}, {"member": "Gd(C12H24N3)3 (C12H24N3 is CC(C)N=C([N-]C(C)C)N1CCCCC1) in P-1, hypothetical, packed as its analogue in COD 4131936", "rev-vdW-DF2": 184.7, "r²SCAN-D4": 158.7, "r²SCAN+rVV10": 191.6, "PBE0-D4": 147.1}, {"member": "Gd(C13H28N3)3 (C13H28N3 is CC(C)N=C([N-]C(C)C)N(C(C)C)C(C)C) in P2_1/c, hypothetical, packed as its analogue in COD 4131937", "rev-vdW-DF2": 176.0, "r²SCAN-D4": 147.0, "r²SCAN+rVV10": 182.9, "PBE0-D4": 134.1}], "agreement": {"margin": 2.0, "all methods": {"on_each_member's_sign": {"agree": 5, "disagree": 0}, "on_each_pair's_order": {"agree": 10, "disagree": 0}}, "r²SCAN-D4 against rev-vdW-DF2": {"on_each_member's_sign": {"agree": 5, "disagree": 0}, "on_each_pair's_order": {"agree": 10, "disagree": 0}, "mean_difference": -24.0, "mean_absolute_difference_as_percent_of_the_mean_size": 13.8, "mean_absolute_difference_in_changes_between_members_as_percent_of_their_mean_size": 22.2}, "r²SCAN+rVV10 against rev-vdW-DF2": {"on_each_member's_sign": {"agree": 5, "disagree": 0}, "on_each_pair's_order": {"agree": 10, "disagree": 0}, "mean_difference": 6.5, "mean_absolute_difference_as_percent_of_the_mean_size": 3.7, "mean_absolute_difference_in_changes_between_members_as_percent_of_their_mean_size": 7.0}, "PBE0-D4 against rev-vdW-DF2": {"on_each_member's_sign": {"agree": 5, "disagree": 0}, "on_each_pair's_order": {"agree": 10, "disagree": 0}, "mean_difference": -35.7, "mean_absolute_difference_as_percent_of_the_mean_size": 20.5, "mean_absolute_difference_in_changes_between_members_as_percent_of_their_mean_size": 22.0}}}]}